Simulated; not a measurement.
{"formula": "Mn4Cr3Se8", "space_group": "R-3m", "property": "plasma frequency and Fermi velocity", "method": {"name": "r²SCAN", "program": "The DFT code and BoltzTraP2 26.3.1", "known_error": "In our tests on 28 metals, its plasma frequencies missed the measured ones by 13% in the median and were mostly too high, most of all in the magnets Fe and FeSn, at 1.7 and 2.6 times the measured."}, "notes": ["BoltzTraP2 interpolated the bands from 85 irreducible k-points. The sums over the Fermi surface are at 300 K, without spin–orbit coupling. The plasma frequency is Drude's, unscreened. All electrons are taken to have one mean free path λ, which isn't calculated. Correlations that make electrons heavier are left out.", "These are the figures of the magnetic order that is given, and can change much with that order.", "The remaining notes are on the crystal's structure and ground state.", "Without a U, r²SCAN can turn an insulating sulfide or selenide with moments into a metal, as r²SCAN did GaV₄S₈ in our tests, though most such metals had no gap in HSE06 either.", "r²SCAN can give a metal moments that are too large, or that the real one lacks, and can choose the wrong order.", "r²SCAN puts the magnetic metals Cr, Fe and Co too low in energy beside many of their compounds, so this crystal's energy above the hull may be too high."], "caution": "The crystal's structure or ground state is in some doubt; see the notes after the results.", "structure": {"cell": {"a": 7.516, "c": 19.537}, "sites": [["Mn", "3a", 0, 0, 0], ["Mn", "3b", 0, 0, 0.5], ["Mn", "6c", 0, 0, 0.3591], ["Cr", "9d", 0.5, 0, 0.5], ["Se", "6c", 0, 0, 0.2334], ["Se", "18h", 0.1611, 0.8389, 0.0881]], "relaxed_in": "r²SCAN", "starting_structure": "a calculated one from the Alexandria database"}, "values": {"plasma_frequency_eV": 1.86, "rms_fermi_velocity_1e5_m_per_s": 2.92, "resistivity_times_mean_free_path_1e-16_ohm_m2": 43.8, "lowest_plasma_frequency_eV": 1.83, "highest_plasma_frequency_eV": 1.88, "resistivity_times_mean_free_path_along_best_axis_1e-16_ohm_m2": 43.6, "resistivity_times_mean_free_path_along_worst_axis_1e-16_ohm_m2": 43.9, "spin_polarisation_of_current_percent": 85}, "ground_state": {"method": "r²SCAN", "program": "dft", "energy_above_hull_meV_per_atom": 76, "magnetic_order": "ferrimagnetic", "kind_of_order_is_decided_in_this_method": false}, "notes_on_the_results": {"notes": ["The plasma frequency is 1.88 eV in the ab plane and 1.83 along c, with a root mean square of 1.86.", "The resistivity times λ is 43.9 × 10⁻¹⁶ Ω m² in the ab plane and 43.6 along c, with a harmonic mean of 43.8.", "The mean plasma frequency is 1.79 eV for the majority spin and 0.51 eV for the minority spin, which add in squares. In these sums the two spins have 0.32 and 0.01 states per eV and atom, with root-mean-square velocities of 2.86 and 4.27 × 10⁵ m/s. With one relaxation time, the current's spin polarisation is 85%, in favour of the majority spin.", "The remaining notes are on the crystal's structure and ground state.", "The magnetic order is undecided, since the lowest states are too close to rank with confidence.", "The Mn ions lie on a symmetry axis and, by a rough count from the net moment, may have their d level partly filled, and no run started from a Jahn–Teller distortion that alternates from ion to ion. So r²SCAN could have missed a gap that needs such a distortion, or an order of the orbitals or charges."]}, "run_times": {"this_property": ["r²SCAN single point with band energies, 3 runs (15 atoms, 400 k-points, spin-polarised): from 51 s (bands at 32 k-points) to 2.5 min (bands at 320 k-points) on 16 vCPUs (Intel Xeon), summing to 4.7 min.", "BoltzTraP2, band interpolation and Boltzmann transport, 2 runs (15 atoms, 6 bands): 3 s (32 irreducible k-points) and 3 s (85 irreducible k-points) on 4 vCPUs (AMD EPYC).", "Together these used 75 vCPU-minutes."]}}